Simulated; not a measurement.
{"formula": "SmAuSb2", "space_group": "P4/nmm", "property": "relaxed structure and formation energy", "method": {"name": "r²SCAN+rVV10", "program": "our DFT code", "known_error": "On compounds with a large volume per atom in our tests, it missed measured formation enthalpies by 0.06 eV per atom and volumes by 1.7% on average. Its competing phases and elements may have used one too. Put on one zero, their energies agreed within 0.13 meV per atom in nine of ten, but about one magnetic run in fifty ended in another state."}, "notes": ["A learned potential took the relaxation's first steps, and DFT finished it. No distortion of lower symmetry was looked for, except any that an order of spins or orbitals brings, so the crystal may be unstable against one.", "The values with spin–orbit coupling rest on a further run, with no atom moved. All the others leave it out. The coupling's change in the states at the Fermi level is from a coarse mesh of k-points, which in our tests left it up to 0.06 per eV per atom off.", "The hull is built from a list of measured and predicted phases of these elements, in the same method. Most of those were relaxed by a learned potential and then loosely by DFT, which in a few left the potential's cell as it was.", "The states at the Fermi level are averaged over about 0.1 eV.", "A label such as Sb1 counts that element's sites, in the structure's order.", "Sm is calculated as trivalent, with its 4f electrons held in the core, so their moment and levels are left out. Its PAW file is pslibrary's, regenerated with an added f projector that was set by agreement with VASP.", "Holding 4f in the core leaves false steps in formation energy from one lanthanide to the next. The energy above the hull mostly cancels these steps. A frozen 4f shell overstates the lanthanides' contraction. In our r²SCAN tests against measured cells, insulators' volumes were typically 2% too large with Pr or Nd and 1 to 2% too small with Dy to Tm, against 0.5% too large with Y, La or Lu.", "Its values with spin–orbit coupling are our DFT code's without it, plus the changes that VASP finds in r²SCAN, since our DFT code can't add it with our PAW files that hold 4f electrons in the core."], "values": {"formation_energy_eV_per_atom": -0.793, "energy_above_hull_meV_per_atom": 41, "band_gap_eV": 0.0, "states_at_fermi_level_per_eV_per_atom": 0.3, "unenhanced_sommerfeld_coefficient_mJ_per_K2_per_mol_of_atoms": 0.7, "density_g_per_cm3": 10.02, "volume_Å3_per_atom": 24.47, "magnetic_order_without_4f_moments": "none", "formation_energy_with_spin_orbit_eV_per_atom": -0.788, "band_gap_with_spin_orbit_eV": 0.0, "states_at_fermi_level_with_spin_orbit_per_eV_per_atom": 0.3, "dimensions_of_bonding": 3, "is_polar": false, "nearest_neighbours_Å": {"Au–Sb": 2.85, "Sb–Sb": 3.09, "Sm–Sb": 3.19}, "neighbours": {"Sm": "8 Sb (4 at 3.19 and 4 at 3.32 Å) and 4 Au at 3.42 Å [distorted cuboctahedron]", "Au": "4 Sb at 2.85 Å, 4 Au at 3.09 Å and 4 Sm at 3.42 Å", "Sb1": "4 Sb at 3.09 Å and 4 Sm at 3.32 Å", "Sb2": "4 Au at 2.85 Å and 4 Sm at 3.19 Å"}, "lowest_mixture_of_other_formulas": [{"formula": "Sm3Au3Sb4", "space_group": "I-43d", "share_of_atoms": 0.833, "formation_energy_eV_per_atom": -1.0, "structure_is_from": "the Materials Project"}, {"formula": "Sb", "share_of_atoms": 0.167}], "energy_above_that_mixture_meV_per_atom": 41}, "structure": {"origin_choice": 2, "cell": {"a": 4.365, "c": 10.275}, "sites": [["Sm", "2c", 0.25, 0.25, 0.2568], ["Au", "2a", 0.75, 0.25, 0], ["Sb", "2b", 0.75, 0.25, 0.5], ["Sb", "2c", 0.25, 0.25, 0.8219]], "relaxed_in": "r²SCAN+rVV10", "before_relaxation": {"source": "a calculated one from the Materials Project", "space_group": "P4/nmm", "origin_choice": 2, "cell": {"a": 4.423, "c": 10.28}, "sites": [["Sm", "2c", 0.25, 0.25, 0.2548], ["Au", "2a", 0.75, 0.25, 0], ["Sb", "2b", 0.75, 0.25, 0.5], ["Sb", "2c", 0.25, 0.25, 0.8187]]}}, "notes_on_the_results": {"notes": ["The formation energy is relative to rhombohedral Sm, fcc Au and rhombohedral Sb.", "Only estimates put some other structures of this formula higher, so one may still be lower. They rest on stored DFT results in VASP's r²SCAN, shifted by a fit to the scale of our DFT code's r²SCAN+rVV10. Only the shift depends on structures that a learned potential relaxed. The nearest are in space groups Pnma and Cmce, and are estimated to lie about 10 and 10 meV per atom higher.", "The relaxed crystal is itself among the listed phases, one from the Materials Project, and the Materials Project or the COD lists a sample in its space group.", "No lower state came from starting with parallel spins.", "Its electrons could fill whole bands, but these overlap the next by at least 1.09 eV."]}, "run_times": {"relaxation_and_ground_state": ["Our DFT code, r²SCAN+rVV10 single point, 5 runs (8 atoms): from 11 s (75 k-points, spin-polarised) to 18 s (432 k-points) on 4 vCPUs (AMD EPYC), summing to 67 s.", "Our DFT code, r²SCAN+rVV10 relaxation (8 atoms, 196 k-points, 5 steps): 10 s on 16 vCPUs (AMD EPYC).", "Our DFT code, r²SCAN+rVV10 single point with band energies (8 atoms, 256 k-points, bands at 115 k-points): 11 s on 16 vCPUs (AMD EPYC)."]}}